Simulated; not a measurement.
{"formula": "Mg3H5F", "space_group": "P2/m", "property": "Bader charges", "method": {"name": "r²SCAN, with Bader's analysis of the density", "program": "our DFT code", "known_error": "In our tests on over 100 crystals, our DFT code's and VASP's mean charges of an element differed by 0.01 e in the median, and by about 0.3 e at most, in perchlorates, where our DFT code's match a calculation with all the electrons."}, "notes": ["A Bader charge is not an oxidation state: in a salt it's usually smaller, and in an alloy it also counts how the atoms share the space.", "Our own script averages the atoms' charges, and gives any maximum of the density on a bond between two like atoms of a non-metal or metalloid to those atoms.", "The remaining notes are on the crystal's structure and ground state.", "The gap in r²SCAN is typically 20 to 30% too narrow, by our tests."], "structure": {"cell": {"a": 4.519, "b": 3.006, "c": 13.54, "beta": 90.68}, "sites": [["Mg", "1a", 0, 0, 0], ["Mg", "1h", 0.5, 0.5, 0.5], ["Mg", "2m", 0.0069, 0, 0.6653], ["Mg", "2n", 0.494, 0.5, 0.8355], ["H", "2m", 0.2977, 0, 0.4371], ["H", "2m", 0.3024, 0, 0.7694], ["H", "2m", 0.3134, 0, 0.0982], ["H", "2n", 0.1879, 0.5, 0.9338], ["H", "2n", 0.2035, 0.5, 0.6018], ["F", "2n", 0.1983, 0.5, 0.2677]], "relaxed_in": "r²SCAN", "starting_structure": "a calculated one from the Alexandria database"}, "values": {"mean_charges_e": {"Mg": 1.7, "H": -0.83, "F": -0.94}, "mean_basin_volumes_Å3": {"Mg": 5.6, "H": 12.1, "F": 14.6}}, "ground_state": {"method": "r²SCAN", "program": "our DFT code", "energy_above_hull_meV_per_atom": 11, "magnetic_order": "none"}, "run_times": {"this_property": ["Our DFT code, r²SCAN single point with Bader charges (18 atoms, 192 k-points): 5 s on 16 vCPUs (Intel Xeon)."]}}